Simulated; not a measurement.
{"formula": "MoMn2P12", "space_group": "C2/c", "property": "surface energy and band edges", "of": {"face": "(2 0 -1)", "termination": "P, with P at 0.18 Å, P at 0.34 Å and P at 0.76 Å beneath it as cut"}, "method": {"name": "r²SCAN on a slab, with HSE06 for the band edges that are marked so", "program": "dft", "known_error": "In our tests on ten faces, ionisation energies were on average 0.4 eV off in HSE06 and 0.8 in r²SCAN, and up to 1.1 and 1.7 too low (MgO), and seven faces' affinities 0.3 and 0.4 eV off on average, and up to 0.9 and 1.2; the surface energy is untested."}, "notes": ["The slab has no spin, so any moment that Mn would take up at the face is left out.", "The band edges given are the crystal's own.", "Broken P–P bonds may be left dangling, and a face that rebonds can have a far lower energy and other band edges.", "The surface stress is rough: in our test on one face of a metal, it went from 0.8 to 1.9 N/m with the mesh and the thickness.", "The cut breaks 10.4 P–P (2.19 to 2.30 Å), 3.5 Mn–P (2.20 Å), 3.5 Mo–P (2.60 Å) and 1.7 Mn–Mn (2.86 Å) bonds per nm², for the two new faces together.", "The slab is bare and stoichiometric. A learned potential (PET-OMat) chose its cut and starting positions, from which r²SCAN relaxed it, with its middle held. A reconstruction may have been missed."], "caution": "Some of these results are doubtful; see the notes after them.", "values": {"surface_energy_J_per_m2": 1.62, "ionisation_energy_eV": 5.49, "electron_affinity_eV": 5.24, "ionisation_energy_hse06_eV": 5.81, "electron_affinity_hse06_eV": 5.06, "work_function_eV": 5.31, "gap_at_face_eV": 0.0, "tensile_surface_stress_averaged_over_directions_N_per_m": 1.2, "outer_atoms_move_out_from_slab_middle_A": {"P": -0.16}}, "structure": {"cell": {"a": 15.977, "b": 5.72, "c": 10.572, "beta": 115.95}, "sites": [["Mo", "4e", 0, 0.1952, 0.25], ["Mn", "8f", 0.1806, 0.3093, 0.0458], ["P", "8f", 0.0332, 0.4548, 0.9266], ["P", "8f", 0.0616, 0.1399, 0.6668], ["P", "8f", 0.1165, 0.0518, 0.5046], ["P", "8f", 0.1532, 0.325, 0.241], ["P", "8f", 0.1781, 0.3239, 0.8366], ["P", "8f", 0.2271, 0.323, 0.5751]], "relaxed_in": "r²SCAN", "starting_structure": "a calculated one from the Materials Project", "slab": {"atoms": 90, "thickness_A": 22.6, "surface_cell": {"a": 5.72, "b": 10.48, "gamma": 74.2}}}, "ground_state": {"method": "r²SCAN", "program": "dft", "energy_above_hull_meV_per_atom": 11, "magnetic_order": "none"}, "notes_on_the_results": {"notes": ["The face has states of its own at the Fermi level. Moments or a larger reconstruction could open a gap and lower the energy.", "HSE06 was run on a mesh that is coarse for a slab with no gap, so its band edges are less sure.", "The remaining notes are on the crystal's structure and ground state.", "In r²SCAN, a gap as narrow as this crystal's is often half the real one, or less."]}, "run_times": {"this_property": ["The learned potential PET-OMat, first guess at the structure, which DFT may not use (30 atoms): 8 s on 4 vCPUs (Intel Xeon).", "The learned potential PET-OMat, screening and relaxations of candidate slabs, 4 runs: from 1.8 min (at most 128 atoms, 1 face) to 7.8 min (at most 128 atoms, 12 faces) on 16 vCPUs, summing to 14 min.", "r²SCAN relaxation in a fixed cell, 9 runs (cell with vacuum): from 36 s (60 atoms, 12 k-points, 7 steps) to 2.2 min (90 atoms, 28 k-points, 7 steps) on 16 vCPUs (AMD EPYC), summing to 13 min.", "r²SCAN single point, 12 runs: from 18 s (60 atoms, 8 k-points, cell with vacuum) to 3.8 min (90 atoms, 70 k-points, cell with vacuum) on 16 vCPUs (AMD EPYC), summing to 19 min.", "HSE06 single point with band energies (30 atoms, 36 k-points, bands at 4 k-points): 37 s on 16 vCPUs (AMD EPYC).", "r²SCAN single point with band energies (30 atoms, 36 k-points, bands at 1 k-point): 34 s on 4 vCPUs (AMD EPYC).", "r²SCAN single point with band energies (30 atoms, 50 k-points, bands at 1 k-point): 11 s on 16 vCPUs (AMD EPYC).", "HSE06 single point, 3 runs (cell with vacuum): from 3.2 min (60 atoms, 8 k-points) to 13 min (90 atoms, 8 k-points) on 16 vCPUs (AMD EPYC), summing to 20 min.", "Together these used 18 vCPU-hours.", "These runs were for 3 cuts of its faces together."]}}